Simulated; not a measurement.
{"formula": "AgCN4H4", "space_group": "P-1", "property": "band gap under pressure", "method": {"name": "r²SCAN+rVV10, from cells of slightly less and more volume with the shape and atoms relaxed, at 0 K", "program": "dft", "known_error": "In our tests of r²SCAN on nine mostly stiff crystals without moments, the gap's dE/d ln V was on average 1.0 eV from the measured one and its dE/dP 7 meV per GPa, though a soft crystal's error per GPa can be many times that."}, "notes": ["The remaining notes are on the crystal's structure and ground state.", "r²SCAN makes azides too stable beside N₂. So an azide can seem stable though the real one would release energy by giving off N₂.", "The gap in r²SCAN+rVV10 is typically 20 to 30% too narrow, by our tests."], "caution": "Some of these results are doubtful; see the notes after them.", "values": {"gap_slope_with_pressure_meV_per_GPa": 21.1, "gap_slope_with_log_volume_eV": -0.65, "least_direct_gap_slope_with_log_volume_eV": 1.6, "hydrostatic_bulk_modulus_GPa": 31.1}, "structure": {"cell": {"a": 5.626, "b": 5.937, "c": 6.31, "alpha": 67.57, "beta": 73.72, "gamma": 86.89}, "sites": [["Ag", "2i", 0.0712, 0.0669, 0.2413], ["C", "2i", 0.3853, 0.5728, -0.0003], ["N", "2i", 0.1774, 0.4392, 0.2069], ["N", "2i", 0.2057, 0.1759, 0.7732], ["N", "2i", 0.3639, 0.788, 0.4105], ["N", "2i", 0.4222, 0.1913, 0.679], ["H", "2i", 0.0248, 0.5406, 0.2036], ["H", "2i", 0.2163, 0.4263, 0.3593], ["H", "2i", 0.3322, 0.6063, 0.8366], ["H", "2i", 0.4268, 0.7516, -0.0008]], "relaxed_in": "r²SCAN+rVV10", "starting_structure": "a measured one from the Crystallography Open Database"}, "ground_state": {"method": "r²SCAN+rVV10", "program": "dft", "energy_above_hull_meV_per_atom": 302, "band_gap_eV": 3.07, "magnetic_order": "none"}, "notes_on_the_results": {"notes": ["With 2% less and more volume (steps of 0.02 in ln V), and the shape and atoms relaxed, the pressure changes by +0.66 and −0.58 GPa, which is a bulk modulus of 31.1 GPa. Each 1% of volume changes a by 0.15%, b by 0.46% and c by 0.43%, and the angles too.", "The r²SCAN+rVV10 gap changes by +13 meV when squeezed and by −13 meV when stretched, so dE/d ln V is −0.65 eV and dE/dP is 21.1 meV per GPa.", "The least direct gap changes by −32 meV when squeezed and by +32 meV when stretched, so its dE/d ln V is 1.60 eV and its dE/dP is −51.6 meV per GPa.", "A slope of under 1 eV in the volume is within the method's error, so even its sign is unsure.", "The remaining notes are on the crystal's structure and ground state.", "Its volume ends 10% smaller than in the measured structure from which it began."]}, "run_times": {"this_property": ["r²SCAN+rVV10 relaxation in a fixed cell, 9 runs (20 atoms, 240 k-points): from 12 s (1 step) to 36 s (8 steps) on 16 vCPUs (AMD EPYC), summing to 3.9 min.", "r²SCAN+rVV10 single point with band energies, 3 runs (20 atoms, 48 k-points, bands at 99 k-points): 7 to 9 s each on 16 vCPUs (AMD EPYC), summing to 25 s.", "Together these used 69 vCPU-minutes."]}}